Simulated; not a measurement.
{"formula": "ZnSb2", "space_group": "P2_1/c", "property": "orbital make-up of the electronic states", "method": {"name": "r²SCAN+rVV10, with Löwdin's projections of the states", "program": "our DFT code", "known_error": "In our tests on 61 crystals, our DFT code and VASP agreed within 0.05 eV on a centre and 1 point on a share nine times in ten, but another choice of orbitals often changes a share by 10 to 60% of itself, and typically moves a centre by 0.1 eV, or by 0.3 for an early metal's d and 0.7 for a metal's p."}, "notes": ["Our DFT code projects the states on free atoms' orbitals, made orthogonal by Löwdin's method, and our own script averages over energy, so counts and shares are approximate.", "A shell's centre is the mean energy of the middle 80% of its filled states, over all its element's atoms, and its marks are the means around their 10% and 90% points. Its count includes its share of the bonds, so a formally empty shell has one too.", "In our tests against measurement (in arXiv:1505.05245 and arXiv:2007.11150), r²SCAN put the d states of Zn and Cd 1.6 to 3.2 eV too high.", "Energies are from the valence-band top, and states are counted down to −17 eV. A shell may have gaps between its marks, so its centre is a mean and needn't be a level. Weight in a distant band can pull a mark far out, and the centre too.", "The shares of the highest filled and the lowest empty state are means over any states that are degenerate with them. Those within 0.3 eV can differ, since a flatter band nearby can outweigh that state.", "The rest of the states lies in shells that aren't named, such as most elements' outer s, or in no orbital, as between the atoms. Most metals' empty p shells aren't projected on, so their neighbours' counts and shares take in part of that weight.", "These states are calculated without spin–orbit coupling, which would split Sb 5p.", "The remaining notes are on the crystal's structure and ground state.", "Without spin–orbit coupling, a narrow gap in r²SCAN+rVV10 of a compound of Sb, Te, Hg or Tl can be too wide as well as too narrow."], "values": {"filled_shells": {"Zn 3d": {"electrons_per_atom": 10.0, "centre_eV": -7.28, "lower_mark_eV": -7.5, "upper_mark_eV": -7.0}, "Sb 5s": {"electrons_per_atom": 1.7, "centre_eV": -9.44, "lower_mark_eV": -11.5, "upper_mark_eV": -4.7}, "Sb 5p": {"electrons_per_atom": 3.7, "centre_eV": -2.81, "lower_mark_eV": -6.7, "upper_mark_eV": -0.9}}, "shares_within_0.3_eV_of_the_valence_band_top_percent": {"Sb 5p": 86, "Sb 5s": 3, "Zn 3d": 2, "the rest": 9}, "shares_within_0.3_eV_of_the_conduction_band_bottom_percent": {"Sb 5p": 72, "Sb 5s": 14, "Zn 3d": 1, "the rest": 14}, "shares_of_the_highest_filled_state_percent": {"Sb 5p": 86, "Sb 5s": 2, "Zn 3d": 2, "the rest": 9}, "shares_of_the_lowest_empty_state_percent": {"Sb 5p": 62, "Sb 5s": 25, "Zn 3d": 1, "the rest": 12}}, "structure": {"cell": {"a": 10.102, "b": 8.443, "c": 8.788, "beta": 102.55}, "sites": [["Zn", "4e", 0.0888, 0.2488, 0.397], ["Zn", "4e", 0.3857, 0.5993, 0.7217], ["Sb", "4e", 0.0509, 0.7461, 0.3879], ["Sb", "4e", 0.241, 0.5065, 0.9247], ["Sb", "4e", 0.2441, 0.5024, 0.4458], ["Sb", "4e", 0.398, 0.5849, 0.2235]], "relaxed_in": "r²SCAN+rVV10", "starting_structure": "a guess, made by putting other elements into another crystal's structure, and relaxing or resizing it with learned potentials"}, "ground_state": {"method": "r²SCAN+rVV10", "program": "our DFT code", "energy_above_hull_meV_per_atom": 0, "magnetic_order": "none"}, "run_times": {"this_property": ["Our DFT code, r²SCAN+rVV10 single point with density of states (24 atoms, 48 k-points, 294-point k-mesh for the density of states): 70 s on 16 vCPUs (AMD EPYC)."]}}